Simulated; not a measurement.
{"formula": "CuGeAsS", "space_group": "R3m", "property": "quasiparticle band gap", "method": {"name": "G₀W₀ from HSE06 with the DFT code's correction for the incomplete basis, without phonons or spin–orbit coupling", "program": "The DFT code, with the basis correction from", "known_error": "In our tests on 40 compounds of Cu, G₀W₀ from HSE06 with the basis correction and the self-energy's diagonal alone missed 27 measured band gaps by 0.2 eV on average (by 5% in the median) and by 0.9 at worst, and was too wide in 20 and too narrow in 7. It lay from 0.15 eV above to 0.96 eV above the 13 measured optical gaps, which excitons can lower, and differed from them by 14% in the median. Spin–orbit coupling was included in 1 of those tests."}, "notes": ["The remaining notes are on the crystal's structure and ground state.", "r²SCAN puts Cu's and Ag's filled d levels too high, so such a compound's gap is typically 0.6 to 1.1 eV too narrow, and can close."], "structure": {"cell": {"a": 3.843, "c": 18.811}, "sites": [["Cu", "3a", 0, 0, 0], ["Ge", "3a", 0, 0, 0.4823], ["As", "3a", 0, 0, 0.8728], ["S", "3a", 0, 0, 0.3642]], "relaxed_in": "r²SCAN", "starting_structure": "a calculated one from the Alexandria database"}, "values": {"band_gap_eV": 0.53, "gap_type": "direct", "valence_top_at": "Γ", "conduction_bottom_at": "Γ", "least_direct_gap_eV": 0.53, "numerical_error_eV": 0.25, "quasiparticle_weight_at_valence_top": 0.73, "quasiparticle_weight_at_conduction_bottom": 0.77, "gap_between_the_same_states_in_HSE06_eV": 0.38, "gap_between_the_same_states_with_bare_exchange_eV": 6.7}, "ground_state": {"method": "r²SCAN", "program": "dft", "energy_above_hull_meV_per_atom": 0, "band_gap_eV": 0.0, "magnetic_order": "none"}, "notes_on_the_results": {"notes": ["On 392 k-points, with the screening and the empty bands cut off at 100 eV, G₀W₀'s gap is an unconverged 0.16 eV between the final edge states. Extrapolating the mesh, from 196 and 392 points, changes that by +0.02 eV. The DFT code's own correction for the incomplete basis, taken from two further runs on that finer mesh, one without it and one with it and with the program's own choice of bands and screening cutoff, changes it by +0.35 eV. The numerical error is about ±0.25 eV, mostly from the basis. The basis's share of that error isn't measured for this crystal, but is taken as 40% of the correction, and at least 0.25 eV.", "The compact d levels of Cu converge very slowly with the basis in GW, so where they form a band edge, the gap rests on the DFT code's correction for that basis, and may be off by a few tenths of an eV.", "As is usual, this G₀W₀ takes only the self-energy's diagonal, and linearises the quasiparticle equation. The weights Z are from the runs without the basis correction.", "The DFT code gives the quasiparticle levels and their correction for the basis, and our own scripts extrapolate them in k-points and interpolate them onto a denser mesh of k-points."]}, "run_times": {"this_property": ["G₀W₀@HSE06 quasiparticle energies with their ground state (4 atoms, 64 k-points, 209 bands, 100 eV screening cutoff): 34 s on 4 vCPUs (AMD EPYC).", "G₀W₀@HSE06 quasiparticle energies with their ground state (4 atoms, 196 k-points, 209 bands, 100 eV screening cutoff): 33 s on 16 vCPUs (AMD EPYC).", "G₀W₀@HSE06 quasiparticle energies with their ground state (4 atoms, 392 k-points, 209 bands, 100 eV screening cutoff): 51 s on 60 vCPUs (Intel Xeon).", "r²SCAN single point with band energies (4 atoms, 500 k-points, bands at 56 k-points): 10 s on 4 vCPUs (AMD EPYC).", "G₀W₀@HSE06 quasiparticle energies without the basis correction, with their ground state (4 atoms, 392 k-points, 209 bands, 100 eV screening cutoff): 4.8 min on 4 vCPUs (Intel Xeon).", "G₀W₀@HSE06 quasiparticle energies with the basis correction, with their ground state (4 atoms, 392 k-points, 145 bands, 100 eV screening cutoff): 4.7 min on 4 vCPUs (Intel Xeon).", "Together these used 1.7 vCPU-hours."]}}